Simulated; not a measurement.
{"property": "hyperfine couplings of a paramagnetic defect, as ESR and ENDOR would see them", "host": "wurtzite GaN", "formula": "GaN", "defect": "Fe on a site of Ga next to an interstitial Be", "symbol": "Fe_Ga–Be_i", "charge": 0, "spin_S": "3/2", "method": "Every coupling is calculated by DFT, and not measured, in the plane-wave PAW program VASP 6.6.1 (a patched build), with the tensors as in Szász, Hornos, Marsman and Gali (Phys. Rev. B 88, 075202). Each is under its method's name: the screened hybrid HSE06; DD-PBE0, an unscreened hybrid with a share of 1/ε∞ = 0.184 of exact exchange (with ε∞ from r²SCAN in our DFT code); the meta-GGA r²SCAN; or the GGA PBEsol. With less exact exchange a trapped carrier tends to spread further. The cell has 156 sites, on r²SCAN's lattice from our DFT code, with one mean-value k-point, a cutoff of 405 eV and the PAW files Be_sv, Fe_pv, Ga_d_GW and N. The starting structure and the spin came from an earlier search over sites, shapes and spins, in r²SCAN and HSE06 in our DFT code. HSE06 relaxed it at that spin, aiming at forces under 0.05 eV/Å. Each method was then made self-consistent at that one structure and spin, from HSE06's orbitals. To show the one k-point's error, which is probably smaller in the hybrids, PBEsol was also run on a 2×2×2 Monkhorst–Pack mesh. The contact term includes VASP's perturbative term for the core's polarisation at Fe and N, which VASP finds with a GGA's potential in every method. It leaves out the frozen core's polarisation at Ga. No zero-field splitting is given, since this method can't give one for spins on heavier atoms or on separate anions. The calculation is scalar-relativistic, with no spin–orbit coupling, and so has no g shift and no orbital term. It has no vibrations either. Nuclear spins, moments and abundances are from EasySpin's table, after Stone (IAEA INDC(NDS)-0658 and 0650).", "lab_check": "For transition-metal guests' own nuclei, the method missed its check against 28 measured couplings: HSE06's median error in a coupling's size was 39%, with 8 within 30%. DD-PBE0's was 39%, r²SCAN's 51% and PBEsol's 48%. Even the 16 d³ and d⁵ ions of V to Fe, which have little orbital moment, were all too small in size in HSE06, by 30 to 57%. The 5 d⁷ and d⁸ ions of Co, Ni and Cu, whose orbital term is left out, were all too large, by 15 to 216%. For nuclei other than transition-metal guests' own, the method passed its check against 73 measured couplings of 45 centres: HSE06's median error in a coupling's size was 7%, with 65 within 30%. DD-PBE0's was 7%, r²SCAN's 10% and PBEsol's 19%. HSE06's median error in 16 measured quadrupole couplings' sizes was 8%, and 58 of 71 centres had the point group of their source's model. Signs weren't checked, and many of the measured values were read from abstracts or from others' tables. Another 8 measured centres have no finished calculation.", "known_error": "In tests in HSE06 on a few centres, the largest coupling of the atom with the most spin changed by up to 7% in a cell twice as large (5 centres, in SiC, AlN, Si₃N₄ and HfO₂), by up to 3% with a higher cutoff and finer grids (9 centres), and by under 1% when relaxed further (10). In the first two of those tests, weaker couplings changed by up to 11% and 6%. All of those were at the Γ point. For five more centres in smaller cells of InGaZnO₄, In₂O₃ and ZnO, three of them at a mean-value point, the higher cutoff and finer grids changed none by over 4%. In narrower gaps the spin reaches further, and the errors are larger: for Se⁺ in Si, in PBEsol, 512 sites on a mesh changed the nearest Si's coupling by about 20%, and a weaker one by over a factor of two. Each PAW file was tested on a few small radicals or free ions, against all-electron X2C in PySCF in the same functional, with the coupling's operator by our own code. Each isotope below has VASP's error in a for the worst test with s-like spin, and for the worst with pure p or d spin, whose a comes from polarisation alone, where there was such a test. Those errors are percentages of the all-electron HSE06 value, and a positive one lies on the side away from zero. With p or d spin, much of r²SCAN's and PBEsol's difference from HSE06 in a is this error in the core's treatment, so b and the atoms' spins compare the functionals more fairly. The field gradients weren't tested in that way. Quadrupole couplings of B, Zn, Ga, Ge and In may be somewhat off. Searching 61 defects again, with three times the random moves, found a lower state at 7 of their 183 stable charges (4%).", "definitions": "Couplings are for H = S·A·I, with the state's whole spin S, and include the sign of the isotope's magnetic moment. The isotropic part a is the contact term. The axial part b is half of the dipolar principal value of largest size, so an axial tensor has a + 2b along its axis and a − b across it. At g = 2, 28.0 MHz splits a line by 1 mT. Vzz is the electric field gradient's principal value of largest size, and η is |Vxx − Vyy|/|Vzz|. In the methods other than HSE06, b and Vzz are from the principal values whose axes lie nearest to HSE06's. An atom's spin is the net spin, in electrons, of all the space that is nearer to it than to any other atom, so a vacancy's is shared among its neighbours. The parts by angular momentum are those within its PAW sphere, which misses much of a diffuse orbital and can take in some of a neighbour's. Places are in Å from the defect's middle. They and the axes are in the Cartesian frame of the primitive cell below. A small v is a vacancy.", "notes": ["Spin lies in the d shell of Fe. Except in high-spin d⁵ and octahedral d³, the missing orbital term can change its couplings by up to a factor of three, or even their sign.", "The quadrupole coupling of Be may be somewhat too large, through its PAW file.", "In r²SCAN the a of Be is a little rough. "], "structure_in_HSE06": {"in_words": "One Be lies 0.76 Å from a 4-fold site of Ga, with 2 N at 1.61 to 1.62 Å, 1 Fe at 2.04 Å and 1 Ga at 2.59 Å. One Fe lies between the sites, with 2 N at 1.83 Å, 1 Be at 2.04 Å and 4 Ga at 2.55 to 2.57 Å. Those two atoms are 2.04 Å apart.", "atoms_as_element_x_y_z_spin": ["Be 0.71 0.41 0.60 -0.04", "Fe -0.71 -0.41 -0.60 2.83", "N 0.31 0.18 2.14 -0.01", "N 1.80 1.04 -0.41 0.01", "N 0.22 -1.98 -0.61 0.09", "N -1.62 1.18 -0.61 0.09", "Ga -1.43 -2.73 0.15 0.00", "Ga -3.09 0.13 0.15 0.00", "Ga -1.44 1.08 -2.57 0.00", "Ga 0.22 -1.78 -2.57 0.00", "Ga 1.87 1.08 2.81 0.00", "N -3.01 -1.73 -0.52 0.01"]}, "spin_on_all_atoms_by_element": {"HSE06": {"Be": -0.04, "Fe": 2.83, "Ga": 0.01, "N": 0.2}, "DD-PBE0": {"Be": -0.04, "Fe": 2.79, "Ga": 0.01, "N": 0.23}, "r²SCAN": {"Be": -0.04, "Fe": 2.75, "Ga": 0.02, "N": 0.27}, "PBEsol": {"Be": -0.02, "Fe": 2.62, "Ga": 0.04, "N": 0.36}, "PBEsol on the mesh": {"Be": -0.02, "Fe": 2.62, "Ga": 0.04, "N": 0.36}}, "isotopes": {"⁵⁷Fe": {"I": "1/2", "γ/2π_MHz/T": 1.379, "natural_abundance_percent": 2.119, "tests_on_radicals": {"with pure d spin": {"all_electron_a_in_HSE06_MHz": -40.0, "VASP's_error_percent": {"HSE06": -3, "r²SCAN": 23, "PBEsol": 2}}}}, "⁹Be": {"I": "3/2", "γ/2π_MHz/T": -5.983, "Q_barn": 0.0529, "natural_abundance_percent": 100.0, "tests_on_radicals": {"with s-like spin": {"all_electron_a_in_HSE06_MHz": -180, "VASP's_error_percent": {"HSE06": 0, "r²SCAN": -8, "PBEsol": 1}}, "VASP's_error_in_b_in_HSE06_percent": -4}}, "⁶⁹Ga": {"I": "3/2", "γ/2π_MHz/T": 10.248, "Q_barn": 0.171, "natural_abundance_percent": 60.108, "tests_on_radicals": {"with s-like spin": {"all_electron_a_in_HSE06_MHz": 1783, "VASP's_error_percent": {"HSE06": -1, "r²SCAN": -3, "PBEsol": 0}}, "with pure p spin": {"all_electron_a_in_HSE06_MHz": -310, "VASP's_error_percent": {"HSE06": 22, "r²SCAN": 31, "PBEsol": 5}}, "VASP's_error_in_b_in_HSE06_percent": -2}}, "¹⁴N": {"I": "1", "γ/2π_MHz/T": 3.078, "Q_barn": 0.02044, "natural_abundance_percent": 99.632, "tests_on_radicals": {"with s-like spin": {"all_electron_a_in_HSE06_MHz": 127, "VASP's_error_percent": {"HSE06": 2, "r²SCAN": 13, "PBEsol": 5}}, "with pure p spin": {"all_electron_a_in_HSE06_MHz": 26.2, "VASP's_error_percent": {"HSE06": 6, "r²SCAN": 67, "PBEsol": 22}}, "VASP's_error_in_b_in_HSE06_percent": 3}}}, "about_the_shells": "No symmetry was imposed on the runs. The approximate point group has those of the crystal's operations that keep the nearby atoms within 0.07 Å (0.2 Å in a flexible network, if its bonds match), and the main spins and their couplings within 15%, in HSE06 or on a mesh if one was run. Spins and tensors are averaged over it, since the supercell and its k-point often have less symmetry than the defect. Where they split like nuclei by more than that, the group found is too low. A shell is the nuclei of one element that lie about as far from the defect's middle and whose principal values match within about 5% of the largest, by symmetry or by chance. Its values are their mean, and its place, neighbours and axis are those of one of them. Only the defect's own atoms, those with the most spin and the most strongly coupled are given, and none that lies nearly as close to the defect's image in the next cell. The values are for one frozen structure, whose spin can be gathered on fewer atoms than ESR finds. A real centre that hops or tunnels between like distortions shows their average, and one on another of the host's sites may differ.", "approximate_point_group": "Cs", "shells": [{"nucleus": "⁵⁷Fe", "count": 1, "role": "the defect's own and the one with the most spin in HSE06", "place_Å": "-0.71 -0.41 -0.60", "neighbours": "2 N at 1.83 Å, 1 Be at 2.04 Å and 4 Ga at 2.55 to 2.57 Å", "spin_on_each_atom": {"HSE06": 2.833, "DD-PBE0": 2.791, "r²SCAN": 2.755, "PBEsol": 2.623, "PBEsol on the mesh": 2.621}, "spin_in_its_sphere_in_HSE06": {"s": 0.012, "p": 0.016, "d": 2.781}, "isotropic_a_MHz": {"HSE06": -15.3, "DD-PBE0": -13.7, "r²SCAN": -7.36, "PBEsol": -7.17, "PBEsol on the mesh": -7.32}, "core's_part_of_a_in_HSE06_MHz": -30.9, "axial_b_MHz": {"HSE06": -1.95, "DD-PBE0": -1.93, "r²SCAN": -1.55, "PBEsol": -2.4, "PBEsol on the mesh": -2.45}, "principal_values_in_HSE06_MHz": [-19.2, -13.8, -12.9], "axis_of_b_in_HSE06": "0.15 0.08 0.99"}, {"nucleus": "⁹Be", "count": 1, "role": "the defect's own", "place_Å": "0.71 0.41 0.60", "from_the_nearest_atom_with_the_most_spin_Å": 2.04, "neighbours": "2 N at 1.61 to 1.62 Å, 1 Fe at 2.04 Å and 1 Ga at 2.59 Å", "spin_on_each_atom": {"HSE06": -0.041, "DD-PBE0": -0.036, "r²SCAN": -0.039, "PBEsol": -0.022, "PBEsol on the mesh": -0.023}, "spin_in_its_sphere_in_HSE06": {"s": -0.009, "p": -0.024}, "isotropic_a_MHz": {"HSE06": 4.04, "DD-PBE0": 3.74, "r²SCAN": 4.54, "PBEsol": 3.01, "PBEsol on the mesh": 3.0}, "axial_b_MHz": {"HSE06": -0.97, "DD-PBE0": -0.98, "r²SCAN": -0.95, "PBEsol": -0.98, "PBEsol on the mesh": -0.97}, "principal_values_in_HSE06_MHz": [5.04, 4.99, 2.09], "axis_of_b_in_HSE06": "0.68 0.39 0.62", "quadrupole_coupling_eQVzz/h_MHz": {"HSE06": -2.37, "DD-PBE0": -2.34, "r²SCAN": -2.23, "PBEsol": -2.2, "PBEsol on the mesh": -2.2}, "η_in_HSE06": 0.73}, {"nucleus": "⁶⁹Ga", "count": 2, "place_Å": "-1.41 2.92 0.11", "from_the_nearest_atom_with_the_most_spin_Å": 3.47, "neighbours": "4 N at 1.89 to 1.95 Å", "spin_on_each_atom": {"HSE06": 0.01, "DD-PBE0": 0.01, "r²SCAN": 0.011, "PBEsol": 0.013, "PBEsol on the mesh": 0.013}, "spin_in_its_sphere_in_HSE06": {"s": 0.003, "p": 0.005, "d": 0.002}, "isotropic_a_MHz": {"HSE06": 16.9, "DD-PBE0": 17.5, "r²SCAN": 19.1, "PBEsol": 20.6, "PBEsol on the mesh": 20.9}, "axial_b_MHz": {"HSE06": 1.64, "DD-PBE0": 1.71, "r²SCAN": 1.78, "PBEsol": 1.93, "PBEsol on the mesh": 1.92}, "principal_values_in_HSE06_MHz": [20.2, 15.5, 15.0], "axis_of_b_in_HSE06": "-0.16 0.96 0.23", "quadrupole_coupling_eQVzz/h_MHz": {"HSE06": -7.87, "DD-PBE0": -7.76, "r²SCAN": -7.57, "PBEsol": -7.34, "PBEsol on the mesh": -7.31}, "η_in_HSE06": 0.33}, {"nucleus": "⁶⁹Ga", "count": 1, "place_Å": "0.21 0.12 -5.09", "from_the_nearest_atom_with_the_most_spin_Å": 4.62, "neighbours": "4 N at 1.94 to 1.95 Å", "spin_on_each_atom": {"HSE06": -0.003, "DD-PBE0": -0.003, "r²SCAN": -0.003, "PBEsol": -0.004, "PBEsol on the mesh": -0.003}, "spin_in_its_sphere_in_HSE06": {"s": -0.002, "p": -0.001}, "isotropic_a_MHz": {"HSE06": -10.2, "DD-PBE0": -10.4, "r²SCAN": -11.6, "PBEsol": -13.3, "PBEsol on the mesh": -12.6}, "axial_b_MHz": {"HSE06": -0.19, "DD-PBE0": -0.18, "r²SCAN": -0.15, "PBEsol": -0.18, "PBEsol on the mesh": -0.19}, "principal_values_in_HSE06_MHz": [-10.6, -10.1, -9.91], "axis_of_b_in_HSE06": "0.48 0.28 0.83", "quadrupole_coupling_eQVzz/h_MHz": {"HSE06": -1.64, "DD-PBE0": -1.59, "r²SCAN": -1.65, "PBEsol": -1.41, "PBEsol on the mesh": -1.34}, "η_in_HSE06": 0.29}, {"nucleus": "⁶⁹Ga", "count": 4, "place_Å": "-1.43 -2.73 0.15", "from_the_nearest_atom_with_the_most_spin_Å": 2.55, "neighbours": "4 N at 1.92 to 1.99 Å and 1 Fe at 2.55 Å", "spin_on_each_atom": {"HSE06": -0.001, "DD-PBE0": 0.0, "r²SCAN": 0.0, "PBEsol": 0.004, "PBEsol on the mesh": 0.004}, "spin_in_its_sphere_in_HSE06": {"s": -0.002, "p": -0.003, "d": 0.004}, "isotropic_a_MHz": {"HSE06": -7.89, "DD-PBE0": -6.9, "r²SCAN": -8.67, "PBEsol": -3.84, "PBEsol on the mesh": -3.89}, "axial_b_MHz": {"HSE06": 0.91, "DD-PBE0": 0.99, "r²SCAN": 1.07, "PBEsol": 1.31, "PBEsol on the mesh": 1.31}, "principal_values_in_HSE06_MHz": [-9.33, -8.28, -6.06], "axis_of_b_in_HSE06": "0.95 -0.13 -0.28", "quadrupole_coupling_eQVzz/h_MHz": {"HSE06": -12.2, "DD-PBE0": -12.3, "r²SCAN": -12.4, "PBEsol": -12.7, "PBEsol on the mesh": -12.7}, "η_in_HSE06": 0.62}, {"nucleus": "⁶⁹Ga", "count": 1, "place_Å": "1.87 1.08 2.81", "from_the_nearest_atom_with_the_most_spin_Å": 4.53, "neighbours": "4 N at 1.92 to 1.95 Å and 1 Be at 2.59 Å", "spin_on_each_atom": {"HSE06": -0.002, "DD-PBE0": -0.002, "r²SCAN": -0.002, "PBEsol": -0.002, "PBEsol on the mesh": -0.002}, "spin_in_its_sphere_in_HSE06": {"s": -0.001, "p": -0.001}, "isotropic_a_MHz": {"HSE06": -4.55, "DD-PBE0": -4.4, "r²SCAN": -5.07, "PBEsol": -5.25, "PBEsol on the mesh": -4.8}, "axial_b_MHz": {"HSE06": -0.3, "DD-PBE0": -0.28, "r²SCAN": -0.28, "PBEsol": -0.26, "PBEsol on the mesh": -0.25}, "principal_values_in_HSE06_MHz": [-5.15, -4.5, -4.01], "quadrupole_coupling_eQVzz/h_MHz": {"HSE06": -6.6, "DD-PBE0": -6.59, "r²SCAN": -6.5, "PBEsol": -6.54, "PBEsol on the mesh": -6.46}, "η_in_HSE06": 0.06}, {"nucleus": "⁶⁹Ga", "count": 1, "place_Å": "1.75 1.01 -2.40", "from_the_nearest_atom_with_the_most_spin_Å": 3.37, "neighbours": "4 N at 1.95 to 1.99 Å", "spin_on_each_atom": {"HSE06": -0.001, "DD-PBE0": 0.0, "r²SCAN": 0.0, "PBEsol": 0.0, "PBEsol on the mesh": 0.0}, "isotropic_a_MHz": {"HSE06": 2.36, "DD-PBE0": 2.61, "r²SCAN": 2.42, "PBEsol": 3.5, "PBEsol on the mesh": 3.72}, "axial_b_MHz": {"HSE06": 0.5, "DD-PBE0": 0.49, "r²SCAN": 0.49, "PBEsol": 0.5, "PBEsol on the mesh": 0.5}, "principal_values_in_HSE06_MHz": [3.35, 1.92, 1.8], "axis_of_b_in_HSE06": "0.78 0.45 -0.44", "quadrupole_coupling_eQVzz/h_MHz": {"HSE06": -5.5, "DD-PBE0": -5.52, "r²SCAN": -5.39, "PBEsol": -5.66, "PBEsol on the mesh": -5.69}, "η_in_HSE06": 0.82}, {"nucleus": "¹⁴N", "count": 1, "place_Å": "0.20 0.12 -3.15", "from_the_nearest_atom_with_the_most_spin_Å": 2.76, "neighbours": "4 Ga at 1.94 to 1.98 Å", "spin_on_each_atom": {"HSE06": -0.003, "DD-PBE0": -0.003, "r²SCAN": -0.001, "PBEsol": -0.003, "PBEsol on the mesh": -0.004}, "spin_in_its_sphere_in_HSE06": {"s": -0.003, "p": 0.001}, "isotropic_a_MHz": {"HSE06": -3.04, "DD-PBE0": -3.02, "r²SCAN": -2.85, "PBEsol": -3.75, "PBEsol on the mesh": -3.7}, "core's_part_of_a_in_HSE06_MHz": -0.09, "axial_b_MHz": {"HSE06": 0.23, "DD-PBE0": 0.23, "r²SCAN": 0.28, "PBEsol": 0.21, "PBEsol on the mesh": 0.2}, "principal_values_in_HSE06_MHz": [-3.27, -3.26, -2.58], "axis_of_b_in_HSE06": "-0.44 -0.25 0.86", "quadrupole_coupling_eQVzz/h_MHz": {"HSE06": -0.36, "DD-PBE0": -0.37, "r²SCAN": -0.35, "PBEsol": -0.39, "PBEsol on the mesh": -0.4}, "η_in_HSE06": 0.66}], "agreement_between_methods": {"about": "Each is against HSE06. The overlap is 1 − Σ|s − s′|/Σ(|s| + |s′|) over all atoms, and is 1 where their spins are the same. The counts and the mean are over the shells above that have a principal value of 5 MHz or more in HSE06, and the mean is of the changes' sizes, in the principal value whose axis lies nearest to that of HSE06's largest.", "DD-PBE0": {"overlap_of_the_atoms'_spins": 0.99, "shells_with_the_same_sign_of_a": "6 of 6", "same_strongest_shell": true, "mean_change_in_the_largest_principal_value_percent": 5}, "r²SCAN": {"overlap_of_the_atoms'_spins": 0.97, "shells_with_the_same_sign_of_a": "6 of 6", "same_strongest_shell": true, "mean_change_in_the_largest_principal_value_percent": 17}, "PBEsol": {"overlap_of_the_atoms'_spins": 0.93, "shells_with_the_same_sign_of_a": "6 of 6", "same_strongest_shell": true, "mean_change_in_the_largest_principal_value_percent": 26}}, "host_crystal": {"space_group": "P6_3mc", "primitive_cell_Å": ["3.1839 0.0000 0.0000", "-1.5920 2.7574 0.0000", "0.0000 0.0000 5.1846"], "supercell_matrix": [[3, -1, 1], [-2, -3, 2], [1, -2, -2]], "nearest_image_Å": 12.6}, "run_times": ["a rough start in PBEsol or PBEsol+U, an HSE06 relaxation, and the couplings in HSE06 and then in the three other methods, and in PBEsol on a mesh, in VASP (157 atoms): 34,484 s on 32 vCPUs (AMD EPYC)."]}